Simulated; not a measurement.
{"material": "P6/mmm YSi₂(10-11) on Pnma Ni₂Si(100)", "family": "joints between two conductors", "design": {"substrate": "Ni2Si", "film": "YSi2 P6/mmm", "fit": 1}, "method": "One abrupt interface between two stoichiometric slabs in vacuum, at 0 K, with the film strained to the substrate. Indices are on the axes of each space group's standard setting. Each crystal was relaxed beforehand in r²SCAN+rVV10 in VASP. The learned potential PET-MAD ranked its faces and endings, and with D3 chose the arrangement, and but for magnetic metals and some other magnets set the film's thinning and inner displacements and each slab's far face, which DFT holds as they are. r²SCAN+rVV10 in our DFT code (PAW, 480 eV, dipole correction) relaxed up to 6 Å on each side of the interface, and the same atoms of each slab alone, for up to three pairs of endings. The values are those of the pair with the highest work of separation less the cost of its two cuts, which is the potential's less what the bare slabs gain in DFT.", "check_against_measurements": {"summary": "The works were compared with published values for 30 pairs. The 6 pairs of solid elements, whose values rest on estimated surface energies, were 0.27 J/m² off (root mean square), but the 24 of a metal on a carbide, nitride or boride, mostly measured as liquid drops and then raised by 28% (the median by which the solid metals' calculated surface energies exceed their liquids' measured surface tensions), were 1.3 J/m² too high on average, and their differences hardly beat predicting none (1.15 against 1.26 J/m²). The work functions of 41 faces, nearly all of elements, were 0.31 eV off, and 0.11 eV too low on average. Works between other compounds, and the distance, are unchecked. About a fifth of the library was added after this comparison: most of its magnets, ordered alloys and semimetals, every crystal of over 24 atoms, and those with Pr, Nd or a noble gas.", "properties": {"work of separation": {"bar": "missed, with an error in a change of 1.18 J/m², against a bar of 0.45 and 1.44 for predicting no change", "least_change_taken_as_resolved": "1.45 J/m²"}, "contact potential": {"bar": "missed, with an error in a change of 0.41 eV, against a bar of 0.30 and 0.82 for predicting no change", "least_change_taken_as_resolved": "0.45 eV"}}}, "warnings": ["Nothing tests how far the two crystals would react in time, or whether this interface could be grown. Other faces, endings or oxygen contents can give very different values."], "caution": "Some of these results are doubtful; see the notes after them.", "substrate": {"formula": "Ni2Si", "space_group": "Pnma", "lattice_lengths_A": [4.913, 3.698, 6.996], "face": "(100)", "cells_in_the_ending": 1, "outer_planes_before_relaxing": "Ni, Ni at 0.4 Å, NiSi at 1.1 Å, NiSi at 1.7 Å", "on_the_relaxed_bare_face": "each element's outermost atom lies at a depth of 0.0 Å for Ni and 0.7 Å for Si", "bare_work_function_eV": 4.58}, "film": {"formula": "YSi2", "space_group": "P6/mmm", "lattice_lengths_A": [4.067, 4.067, 3.975], "face": "(10-11)", "cells_in_the_ending": 1, "outer_planes_before_relaxing": "Si, Y at 0.4 Å, Si at 0.9 Å, Si at 2.6 Å", "on_the_relaxed_bare_face": "each element's outermost atom lies at a depth of 0.0 Å for Si and 0.8 Å for Y", "note": "The lattice lengths are the unstrained crystal's, and the bare levels the strained film's.", "bare_work_function_eV": 4.12}, "fit": "5 cells of YSi₂(10-11) on 4 of Ni₂Si(100), with [01-1-1] along [011], in 103.5 Å² and 195 atoms; the film is strained by −1.4% and −2.8% in the plane and +2.7% along its normal", "values": {"work_of_separation_J_per_m2": 3.09, "shortest_distance_across_A": 2.24, "contact_potential_eV": -0.46}, "standard_errors": {}, "definitions": {"work_of_separation_J_per_m2": "The energy to part the interface into two relaxed slabs, with the film still strained.", "shortest_distance_across_A": "The shortest distance between an atom of the substrate and one of the film.", "contact_potential_eV": "The film's work function less the substrate's, on the bare faces that join."}, "search": ["the learned potential PET-MAD, with D3's dispersion, relaxed 48 placings of 3 pairs of endings, and has a work of separation of 3.31 J/m² for this one", "Ni₂Si ends, before relaxing and in one cell of its face, in Ni, Ni at 0.4 Å, NiSi at 1.1 Å, NiSi at 1.7 Å", "YSi₂ ends, before relaxing and in one cell of its face, in Si, Y at 0.4 Å, Si at 0.9 Å, Si at 2.6 Å"], "other_endings": ["in the same DFT with Ni₂Si ending in Ni, NiSi at 0.7 Å, NiSi at 1.3 Å, Ni at 2.0 Å, which ranks 0.34 J/m² behind: contact potential −0.71 eV and work of separation 2.67 J/m², with a bare work function of 4.83 eV for Ni₂Si and Si–Ni nearest across (its joined cell's furthest atom, of Si, moved 1.03 Å)", "in the same DFT with Ni₂Si ending in NiSi, NiSi at 0.7 Å, Ni at 1.4 Å, Ni at 1.8 Å, which ranks 0.68 J/m² behind: contact potential −0.52 eV and work of separation 2.42 J/m², with a bare work function of 4.64 eV for Ni₂Si and Si–Ni nearest across (its joined cell's furthest atom, of Si, moved 1.39 Å; less sure, for a rearranged joined cell)"], "bonding": "shortest distance across 2.24 Å (Si–Ni, the film's atom first); contacts within 1.17 times their covalent radii and 0.7 Å of both atoms' shortest: Si–Ni 21.3 per nm² at 2.24–2.70 Å, Si–Si 1.0 per nm² at 2.47 Å, Y–Ni 5.8 per nm² at 2.66–2.95 Å, Y–Si 3.9 per nm² at 3.28–3.46 Å", "structure": {"cell_A": [[3.698, 6.996, 0.0], [-11.094, 6.996, 0.0], [0.0, 0.0, 38.4]], "symbols": "Ni Si Si Ni Ni Ni Ni Si Si Ni Ni Ni Ni Si Si Ni Ni Ni Ni Si Si Ni Ni Ni Ni Si Si Ni Ni Ni Ni Si Si Ni Ni Ni Ni Si Si Ni Ni Ni Ni Si Si Ni Ni Ni Ni Si Si Ni Ni Ni Ni Si Si Ni Ni Ni Ni Si Si Ni Ni Ni Ni Si Si Ni Ni Ni Ni Si Si Ni Ni Ni Ni Si Si Ni Ni Ni Ni Si Si Ni Ni Ni Ni Si Si Ni Ni Ni Ni Si Si Ni Ni Ni Ni Si Si Ni Ni Ni Ni Si Si Ni Ni Ni Ni Si Si Ni Ni Ni Si Y Si Si Y Si Si Y Si Si Y Si Si Y Si Si Y Si Si Y Si Si Y Si Si Y Si Si Y Si Si Y Si Si Y Si Si Y Si Si Y Si Si Y Si Si Y Si Si Y Si Si Y Si Si Y Si Si Y Si Si Y Si Si Y Si Si Y Si Si Y Si Si Y Si", "substrate_atoms": 120, "positions_from_the_learned_potential_A": [[-6.47, 7.45, 6.98], [-6.47, 9.73, 7.07], [-8.32, 6.28, 7.45], [-4.62, 10.98, 7.58], [-4.62, 8.61, 8.14], [-6.47, 12.43, 8.54], [-6.47, 10.05, 9.34], [-6.47, 7.74, 9.3], [-4.62, 11.26, 9.85], [-8.32, 6.56, 9.93], [-4.62, 8.96, 10.63], [-6.47, 11.97, 11.04], [-6.47, 7.41, 11.61], [-6.47, 9.7, 11.82], [-8.32, 6.2, 12.22], [-4.62, 10.91, 12.41], [-4.67, 8.48, 13.04], [-6.47, 12.48, 13.48], [-6.52, 10.04, 14.05], [-6.5, 7.75, 14.26], [-4.66, 11.23, 14.66], [-8.32, 6.5, 14.88], [-4.78, 9.06, 15.52], [-6.41, 11.83, 16.03], [-6.45, 7.28, 16.54], [-6.5, 9.52, 17.03], [-8.31, 6.03, 17.19], [-4.72, 10.78, 17.69], [-4.45, 8.27, 17.86], [-6.51, 13.07, 18.54], [-2.77, 7.45, 6.98], [-2.77, 9.73, 7.07], [-4.62, 6.28, 7.45], [-4.62, 3.98, 7.58], [-0.92, 8.61, 8.14], [-6.47, 5.44, 8.54], [-2.77, 10.05, 9.34], [-2.77, 7.74, 9.3], [-4.62, 4.26, 9.85], [-4.62, 6.56, 9.93], [-0.93, 8.96, 10.63], [-6.47, 4.97, 11.04], [-2.77, 7.41, 11.61], [-2.77, 9.7, 11.82], [-4.62, 6.2, 12.22], [-4.62, 3.92, 12.41], [-0.9, 8.47, 13.0], [-6.47, 5.5, 13.45], [-2.79, 10.01, 14.12], [-2.77, 7.72, 14.0], [-4.6, 4.27, 14.7], [-4.63, 6.57, 14.78], [-0.84, 8.99, 15.38], [-6.54, 4.9, 15.84], [-2.77, 7.52, 16.18], [-2.88, 9.76, 16.68], [-4.45, 6.11, 17.06], [-4.6, 3.85, 17.07], [-1.15, 8.53, 17.76], [-6.25, 5.25, 18.21], [-10.17, 7.45, 6.98], [0.92, 2.73, 7.07], [2.77, 6.28, 7.45], [-8.32, 10.98, 7.58], [-8.32, 8.61, 8.14], [0.93, 5.44, 8.54], [0.92, 3.05, 9.34], [-10.17, 7.74, 9.3], [-8.32, 11.26, 9.85], [2.77, 6.56, 9.93], [-8.32, 8.96, 10.63], [0.92, 4.97, 11.04], [-10.17, 7.41, 11.61], [0.92, 2.7, 11.82], [2.77, 6.2, 12.22], [-8.32, 10.91, 12.41], [-8.32, 8.44, 13.03], [0.93, 5.48, 13.46], [0.94, 3.04, 14.07], [-10.15, 7.76, 14.19], [-8.3, 11.25, 14.74], [2.77, 6.55, 14.78], [-8.32, 8.97, 15.47], [0.9, 4.84, 15.93], [-10.17, 7.37, 16.39], [0.88, 2.6, 17.06], [2.77, 6.01, 16.98], [-8.31, 10.77, 17.21], [-8.43, 8.35, 17.88], [0.94, 5.0, 18.4], [0.92, 7.45, 6.98], [-2.77, 2.73, 7.07], [-0.92, 6.28, 7.45], [-0.92, 3.98, 7.58], [-0.92, 1.61, 8.14], [-2.77, 5.44, 8.54], [-2.77, 3.05, 9.34], [0.93, 7.74, 9.3], [-0.92, 4.26, 9.85], [-0.92, 6.56, 9.93], [-0.93, 1.97, 10.63], [-2.77, 4.97, 11.04], [0.92, 7.41, 11.61], [-2.77, 2.7, 11.82], [-0.92, 6.2, 12.22], [-0.92, 3.92, 12.41], [-0.91, 1.46, 13.03], [-2.78, 5.46, 13.45], [-2.75, 3.06, 14.06], [0.93, 7.77, 14.18], [-0.92, 4.23, 14.71], [-0.92, 6.53, 14.76], [-0.92, 2.02, 15.47], [-2.71, 4.99, 15.94], [0.9, 7.32, 16.42], [-2.79, 2.51, 16.98], [-0.85, 6.13, 17.04], [-0.99, 3.79, 17.37], [-0.98, 1.21, 17.78], [-2.54, 6.57, 18.37], [-3.52, 10.29, 31.42], [-4.64, 7.63, 30.64], [-5.7, 10.46, 30.57], [-2.46, 7.49, 28.58], [-3.55, 10.35, 28.17], [-4.61, 7.58, 27.69], [-5.17, 9.06, 25.96], [-2.54, 7.67, 25.49], [-3.6, 10.48, 25.02], [-7.78, 4.94, 23.29], [-5.17, 9.13, 22.88], [-2.62, 7.98, 21.95], [-2.86, 8.56, 19.44], [-0.22, 7.63, 20.16], [-5.19, 9.18, 19.83], [0.17, 0.5, 31.42], [-8.34, 11.83, 30.64], [1.7, 7.66, 30.57], [-6.16, 11.68, 28.58], [0.15, 0.56, 28.17], [-8.31, 11.77, 27.69], [2.22, 6.26, 25.96], [-6.24, 11.87, 25.49], [0.1, 0.69, 25.02], [-0.47, 2.14, 23.3], [2.16, 6.32, 22.85], [-6.26, 11.92, 22.45], [-6.86, 13.31, 20.73], [-4.17, 11.87, 20.34], [2.32, 6.55, 19.33], [-3.52, 4.69, 31.42], [-0.94, 9.03, 30.64], [-5.7, 4.87, 30.57], [-2.46, 1.89, 28.58], [-3.55, 4.76, 28.17], [-0.91, 8.98, 27.69], [-5.17, 3.47, 25.96], [-2.54, 2.08, 25.49], [-3.6, 4.89, 25.02], [-4.06, 6.43, 23.26], [-5.16, 3.57, 22.88], [-2.59, 2.12, 22.36], [-3.09, 3.5, 20.55], [-0.34, 2.17, 20.2], [-5.17, 3.47, 19.26], [-7.22, 8.89, 31.42], [-8.34, 6.24, 30.64], [-9.4, 9.06, 30.57], [-6.16, 6.09, 28.58], [-7.24, 8.95, 28.17], [-8.31, 6.18, 27.69], [-8.87, 7.66, 25.96], [-6.24, 6.27, 25.49], [-7.3, 9.08, 25.02], [-7.84, 10.46, 23.21], [-8.92, 7.71, 22.87], [-6.27, 6.46, 22.34], [-6.59, 7.4, 18.88], [-4.31, 6.15, 20.3], [-8.79, 7.68, 19.98], [0.17, 6.09, 31.42], [-0.94, 3.44, 30.64], [-2.0, 6.27, 30.57], [1.23, 3.29, 28.58], [0.15, 6.15, 28.17], [-0.91, 3.38, 27.69], [-1.48, 4.86, 25.96], [1.16, 3.48, 25.49], [0.1, 6.29, 25.02], [-0.58, 7.73, 23.23], [-1.52, 4.94, 22.8], [1.11, 3.56, 22.36], [0.65, 5.0, 20.61], [-7.81, 10.48, 20.06], [-1.46, 4.86, 19.34]], "relaxed_positions_A": [[-6.47, 7.45, 6.98], [-6.47, 9.73, 7.07], [-8.32, 6.28, 7.45], [-4.62, 10.98, 7.58], [-4.62, 8.61, 8.14], [-6.47, 12.43, 8.54], [-6.47, 10.05, 9.34], [-6.47, 7.74, 9.3], [-4.62, 11.26, 9.85], [-8.32, 6.56, 9.93], [-4.62, 8.96, 10.63], [-6.47, 11.97, 11.04], [-6.47, 7.41, 11.61], [-6.47, 9.7, 11.82], [-8.32, 6.2, 12.22], [-4.62, 10.91, 12.41], [-4.68, 8.45, 13.08], [-6.47, 12.55, 13.52], [-6.52, 10.06, 14.05], [-6.51, 7.8, 14.37], [-4.67, 11.27, 14.63], [-8.33, 6.52, 14.96], [-4.76, 9.13, 15.57], [-6.41, 11.84, 16.07], [-6.44, 7.29, 16.61], [-6.5, 9.53, 17.1], [-8.31, 6.04, 17.26], [-4.75, 10.79, 17.76], [-4.45, 8.26, 17.92], [-6.5, 13.1, 18.61], [-2.77, 7.45, 6.98], [-2.77, 9.73, 7.07], [-4.62, 6.28, 7.45], [-4.62, 3.98, 7.58], [-0.92, 8.61, 8.14], [-6.47, 5.44, 8.54], [-2.77, 10.05, 9.34], [-2.77, 7.74, 9.3], [-4.62, 4.26, 9.85], [-4.62, 6.56, 9.93], [-0.93, 8.96, 10.63], [-6.47, 4.97, 11.04], [-2.77, 7.41, 11.61], [-2.77, 9.7, 11.82], [-4.62, 6.2, 12.22], [-4.62, 3.92, 12.41], [-0.88, 8.44, 13.03], [-6.47, 5.57, 13.49], [-2.79, 10.04, 14.1], [-2.77, 7.76, 14.09], [-4.61, 4.29, 14.71], [-4.63, 6.59, 14.85], [-0.86, 9.04, 15.42], [-6.55, 4.87, 15.88], [-2.76, 7.54, 16.25], [-2.87, 9.77, 16.81], [-4.47, 6.12, 17.11], [-4.57, 3.86, 17.11], [-1.12, 8.52, 17.81], [-6.26, 5.23, 18.26], [-10.17, 7.45, 6.98], [0.92, 2.73, 7.07], [2.77, 6.28, 7.45], [-8.32, 10.98, 7.58], [-8.32, 8.61, 8.14], [0.93, 5.44, 8.54], [0.92, 3.05, 9.34], [-10.17, 7.74, 9.3], [-8.32, 11.26, 9.85], [2.77, 6.56, 9.93], [-8.32, 8.96, 10.63], [0.92, 4.97, 11.04], [-10.17, 7.41, 11.61], [0.92, 2.7, 11.82], [2.77, 6.2, 12.22], [-8.32, 10.91, 12.41], [-8.32, 8.4, 13.07], [0.94, 5.55, 13.5], [0.94, 3.07, 14.04], [-10.15, 7.81, 14.31], [-8.32, 11.26, 14.75], [2.78, 6.57, 14.85], [-8.34, 9.02, 15.5], [0.88, 4.81, 15.97], [-10.19, 7.39, 16.48], [0.86, 2.61, 17.22], [2.76, 6.01, 17.06], [-8.31, 10.78, 17.25], [-8.4, 8.34, 17.92], [0.95, 4.98, 18.46], [0.92, 7.45, 6.98], [-2.77, 2.73, 7.07], [-0.92, 6.28, 7.45], [-0.92, 3.98, 7.58], [-0.92, 1.61, 8.14], [-2.77, 5.44, 8.54], [-2.77, 3.05, 9.34], [0.93, 7.74, 9.3], [-0.92, 4.26, 9.85], [-0.92, 6.56, 9.93], [-0.93, 1.97, 10.63], [-2.77, 4.97, 11.04], [0.92, 7.41, 11.61], [-2.77, 2.7, 11.82], [-0.92, 6.2, 12.22], [-0.92, 3.92, 12.41], [-0.91, 1.43, 13.07], [-2.78, 5.52, 13.48], [-2.75, 3.08, 14.05], [0.94, 7.82, 14.29], [-0.92, 4.26, 14.69], [-0.92, 6.55, 14.82], [-0.9, 2.09, 15.52], [-2.71, 4.99, 15.98], [0.9, 7.32, 16.48], [-2.79, 2.51, 17.04], [-0.84, 6.12, 17.09], [-1.02, 3.81, 17.45], [-1.0, 1.21, 17.86], [-2.54, 6.52, 18.42], [-3.55, 10.33, 31.52], [-4.66, 7.68, 30.74], [-5.72, 10.51, 30.67], [-2.49, 7.53, 28.68], [-3.57, 10.39, 28.27], [-4.64, 7.62, 27.79], [-5.2, 9.1, 26.06], [-2.56, 7.72, 25.59], [-3.62, 10.53, 25.12], [-7.77, 4.94, 23.36], [-5.17, 9.14, 23.0], [-2.64, 8.02, 22.01], [-2.84, 8.54, 19.49], [-0.24, 7.62, 20.27], [-5.18, 9.18, 19.88], [0.15, 0.54, 31.52], [-8.36, 11.87, 30.74], [1.67, 7.71, 30.67], [-6.19, 11.73, 28.68], [0.13, 0.6, 28.27], [-8.33, 11.82, 27.79], [2.2, 6.31, 26.06], [-6.26, 11.91, 25.59], [0.08, 0.73, 25.12], [-0.48, 2.14, 23.37], [2.15, 6.31, 22.94], [-6.25, 11.92, 22.55], [-6.84, 13.3, 20.81], [-4.15, 11.88, 20.43], [2.32, 6.55, 19.43], [-3.55, 4.74, 31.52], [-0.96, 9.08, 30.74], [-5.72, 4.91, 30.67], [-2.49, 1.93, 28.68], [-3.57, 4.8, 28.27], [-0.94, 9.02, 27.79], [-5.2, 3.51, 26.06], [-2.56, 2.12, 25.59], [-3.62, 4.93, 25.12], [-4.04, 6.43, 23.34], [-5.16, 3.56, 23.02], [-2.6, 2.11, 22.45], [-3.11, 3.49, 20.65], [-0.35, 2.17, 20.31], [-5.15, 3.46, 19.3], [-7.25, 8.93, 31.52], [-8.36, 6.28, 30.74], [-9.42, 9.11, 30.67], [-6.19, 6.13, 28.68], [-7.27, 9.0, 28.27], [-8.33, 6.22, 27.79], [-8.9, 7.71, 26.06], [-6.26, 6.32, 25.59], [-7.32, 9.13, 25.12], [-7.86, 10.45, 23.28], [-8.95, 7.72, 22.97], [-6.25, 6.46, 22.43], [-6.58, 7.38, 19.0], [-4.29, 6.14, 20.38], [-8.78, 7.67, 20.03], [0.15, 6.14, 31.52], [-0.96, 3.48, 30.74], [-2.03, 6.31, 30.67], [1.21, 3.33, 28.68], [0.13, 6.2, 28.27], [-0.94, 3.42, 27.79], [-1.5, 4.91, 26.06], [1.14, 3.52, 25.59], [0.08, 6.33, 25.12], [-0.6, 7.71, 23.3], [-1.51, 4.92, 22.91], [1.1, 3.55, 22.45], [0.65, 4.99, 20.68], [-7.82, 10.51, 20.14], [-1.46, 4.85, 19.46]], "largest_force_eV_per_A": 0.022}, "notes_on_the_results": {"warnings": ["The joined cell has rearranged, moving an atom of Si in YSi₂ by 1.7 Å, and another search could end elsewhere."]}, "run_times": ["structure search with the learned potential PET-MAD and D3 (195 atoms): 665 s on 16 vCPUs (AMD EPYC).", "r²SCAN+rVV10 relaxation of a slab in our DFT code, 7 runs (75 to 195 atoms): 44 to 555 s each on 16 vCPUs (AMD EPYC).", "r²SCAN+rVV10 single point of a slab in our DFT code, 3 runs (195 atoms): 219 to 368 s each on 60 vCPUs (AMD EPYC, Intel Xeon).", "r²SCAN+rVV10 single point of a slab in our DFT code, 4 runs (75 to 120 atoms): 68 to 414 s each on 16 vCPUs (AMD EPYC, Intel Xeon)."]}